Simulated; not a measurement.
{"formula": "Sr2CaMoN4", "space_group": "Pmn2_1", "property": "large polarons", "method": {"name": "r²SCAN, by Fröhlich's model and Feynman's solution of it, from the band masses, the Born charges and the vibrations at Γ", "program": "dft", "known_error": "In our tests on six simple semiconductors and halides, the electrons' coupling lay within 20% of the value that follows from measurements in five (listed by Devreese, arXiv:cond-mat/0004497) and was half of it in CuCl (whose measured phonon we took from memory), and holes, edges of d or f bands and compounds of Pb, Bi or Po weren't tested."}, "notes": ["Masses are in electron masses, at the polar phonons' energy from each band edge, and α is the Fröhlich coupling. The model leaves out short-range forces, which can trap a carrier whatever its α.", "Here k is in the reciprocal vectors of the cell that is given.", "The remaining notes are on the crystal's structure and ground state.", "The gap in r²SCAN is typically 20 to 30% too narrow, by our tests."], "caution": "Some of these results are doubtful; see the notes after them.", "values": {"electron_frohlich_coupling": 2.53, "electron_polaron_binding_meV": 148, "electron_polaron_mass_m_e": 3.7, "hole_frohlich_coupling": 2.51, "hole_polaron_binding_meV": 147, "hole_polaron_mass_m_e": 3.3, "mean_longitudinal_polar_phonon_meV": 57}, "structure": {"cell": {"a": 7.679, "b": 6.891, "c": 5.567}, "sites": [["Sr", "4b", 0.2437, 0.1753, 0], ["Ca", "2a", 0, 0.3581, 0.4923], ["Mo", "2a", 0, 0.6703, 0.9641], ["N", "2a", 0, 0.411, 0.0662], ["N", "2a", 0, 0.6623, 0.6357], ["N", "4b", 0.2098, 0.8035, 0.0379]], "relaxed_in": "r²SCAN", "starting_structure": "a calculated one from the Alexandria database"}, "ground_state": {"method": "r²SCAN", "program": "dft", "energy_above_hull_meV_per_atom": 67, "magnetic_order": "none"}, "notes_on_the_results": {"notes": ["ε∞ is 4.87 and ε₀ is 10.9, and 1/ε∞ − 1/ε₀, as a mean over directions, is 0.113. The longitudinal polar modes that screen most lie between 29 and 98 meV. One mean stands for them only roughly.", "Electrons, at a point near k = (0, 0.3, 0): the conductivity mass is 2.2, and α uses ⟨√m⟩² = 1.9. Summed over the polar modes, α is 2.53, and with a mean phonon of 56 meV the length √(ħ/2mω) is 6.0 Å. The polaron is bound by 148 meV, and its mass is 3.7. So heavy a carrier, with so short a length, may really be a small polaron, which this model doesn't describe. At 0.26 Å⁻¹ from this edge the band is still within 0.03 eV of it, where even the heaviest fitted mass would put it 0.11 eV away. So the band is flatter along that way than the model takes it to be, or has another valley there, and these carriers' values are rough.", "Holes, at the zone-boundary point k = (0, 0.5, 0): the conductivity mass is 1.9, and α uses ⟨√m⟩² = 1.9. Summed over the polar modes, α is 2.51, and with a mean phonon of 57 meV the length √(ħ/2mω) is 6.0 Å. The polaron is bound by 147 meV, and its mass is 3.3. So heavy a carrier, with so short a length, may really be a small polaron, which this model doesn't describe.", "Each band within 0.12 eV of an edge is calculated out to 0.4 Å⁻¹ from it, and interpolated smoothly between the calculated directions. The conductivity mass is from the carriers' mean squared speed in those bands, by Boltzmann's weights. Their kT is set to two fifths of the phonons' energy, so that a parabolic band's current would be carried at that energy.", "For the coupling and the range of masses, a band is taken as a parabola in each direction, which understates α and the polaron's mass where it flattens further out. Where it doesn't reach the phonons' energy, the parabola is fitted where it comes nearest to that, and is rough. In the coupling, a split-off band counts by its Boltzmann factor at 300 K, or is left out if it's over 0.04 eV away and flat in some direction. A polaron's mass is the conductivity mass times the factor that Feynman's whole solution gives for the ellipsoid that best fits its band.", "In this method a strain lowers the structure's energy, so it is mechanically unstable, and these values are for it undistorted."]}, "run_times": {"this_property": ["r²SCAN DFPT Γ-point phonons, permittivity and Born charges with their ground state (16 atoms, 48 k-points, further k-points of its own for the field's response): 64 s on 16 vCPUs (Intel Xeon).", "r²SCAN single point with band energies, 2 runs (16 atoms, 36 k-points): 10 s (bands at 56 k-points) and 23 s (bands at 98 k-points) on 16 vCPUs (Intel Xeon).", "Together these used 26 vCPU-minutes."]}}